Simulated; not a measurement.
{"formula": "C6H18Cl3InO3S3", "space_group": "P-1", "property": "spin–orbit splittings at the band edges", "method": {"name": "r²SCAN with spin–orbit coupling", "program": "dft", "known_error": "In our tests on 11 semiconductors with no atom heavier than tellurium, r²SCAN's split-off energies were typically 5% under the measured ones (in Carrier and Wei, arXiv:cond-mat/0403409), while its gaps are usually too narrow, and its spin splittings have had only one test against measurement (Sakano et al., arXiv:1205.3005)."}, "notes": ["The bands, and so the gap, were made self-consistent with spin–orbit coupling, with no atom moved.", "The crystal has an inversion, which with time reversal keeps every level twofold, so no band's spins are split.", "Coordinates of k are in the reciprocal axes of the conventional cell.", "The remaining notes are on the crystal's structure and ground state.", "In a crystal of molecules, the gap in r²SCAN+rVV10 was typically 35 to 45% narrower than by G₀W₀ in our tests."], "caution": "The crystal's structure or ground state is in some doubt; see the notes after the results.", "structure": {"cell": {"a": 7.815, "b": 8.707, "c": 13.185, "alpha": 76.68, "beta": 77.05, "gamma": 63.98}, "sites": [["In", "2i", 0.2397, 0.2233, 0.2531], ["H", "2i", 0.0658, 0.1713, 0.8396], ["H", "2i", 0.0991, 0.2304, 0.9542], ["H", "2i", 0.1039, 0.2463, 0.6427], ["H", "2i", 0.1491, 0.3551, 0.5142], ["H", "2i", 0.1564, 0.8648, 0.903], ["H", "2i", 0.2102, 0.2888, 0.8276], ["H", "2i", 0.1795, 0.8909, 0.0308], ["H", "2i", 0.2005, 0.901, 0.6725], ["H", "2i", 0.2809, 0.7845, 0.565], ["H", "2i", 0.2591, 0.6105, 0.4498], ["H", "2i", 0.3459, 0.1834, 0.5765], ["H", "2i", 0.3386, 0.7614, 0.3585], ["H", "2i", 0.367, 0.7231, 0.9644], ["H", "2i", 0.3622, 0.4999, 0.7903], ["H", "2i", 0.4264, 0.8794, 0.5928], ["H", "2i", 0.4782, 0.7145, 0.1566], ["H", "2i", 0.4917, 0.4578, 0.6075], ["H", "2i", 0.4979, 0.5303, 0.1096], ["C", "2i", 0.1645, 0.1909, 0.877], ["C", "2i", 0.1951, 0.2324, 0.5666], ["C", "2i", 0.2546, 0.8532, 0.9543], ["C", "2i", 0.2817, 0.8916, 0.5936], ["C", "2i", 0.3599, 0.6261, 0.3802], ["C", "2i", 0.5029, 0.5784, 0.1775], ["O", "2i", 0.302, 0.0595, 0.4058], ["O", "2i", 0.3622, 0.3701, 0.3091], ["O", "2i", 0.4546, 0.9498, 0.7825], ["S", "2i", 0.1606, 0.0831, 0.5093], ["S", "2i", 0.3074, 0.5646, 0.2742], ["S", "2i", 0.3728, -0.0061, 0.8948], ["Cl", "2i", 0.082, 0.5867, 0.6658], ["Cl", "2i", 0.1414, 1.0163, 0.2046], ["Cl", "2i", 0.2362, 0.4012, 0.0782]], "relaxed_in": "r²SCAN+rVV10", "starting_structure": "a measured one from the Crystallography Open Database"}, "values": {"r²SCAN_gap_without_the_coupling_eV": 4.57, "r²SCAN_gap_with_the_coupling_eV": 4.57, "valence_top_at": "Γ", "conduction_bottom_at": "near k = (0.21, 0.25, 0.25)", "valence_spin_splitting_meV": 0, "valence_spin_splitting_coefficient_α_eV_Å": 0, "conduction_spin_splitting_meV": 0, "conduction_spin_splitting_coefficient_α_eV_Å": 0}, "ground_state": {"method": "r²SCAN+rVV10", "program": "dft", "energy_above_hull_meV_per_atom": 110, "magnetic_order": "none"}, "notes_on_the_results": {"notes": ["Without the coupling, neither edge is a threefold level that lies clear of the other bands, so no split-off energy is given.", "The remaining notes are on the crystal's structure and ground state.", "The crystal's relaxation moved far from the starting structure."]}, "run_times": {"this_property": ["r²SCAN single point, 2 runs (68 atoms): 7 s (18 k-points) and 18 s (60 k-points) on 16 vCPUs (AMD EPYC).", "r²SCAN single point with band energies, 3 runs (68 atoms, 18 k-points): from 17 s (bands at 59 k-points) to 63 s (bands at 30 k-points) on 16 vCPUs, summing to 1.8 min.", "r²SCAN+SOC single point with band energies (68 atoms, 18 k-points, with a search for the band edges over many further k-points): 28 s on 16 vCPUs (AMD EPYC).", "Together these used 42 vCPU-minutes."]}}